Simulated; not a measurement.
{"formula": "Sr2GeSe4", "space_group": "P2_1", "property": "large polarons", "method": {"name": "r²SCAN+rVV10, by Fröhlich's model and Feynman's solution of it, from the band masses, the Born charges and the vibrations at Γ, with the response to a field in r²SCAN", "program": "dft", "known_error": "In our tests on six simple semiconductors and halides, the electrons' coupling lay within 20% of the value that follows from measurements in five (listed by Devreese, arXiv:cond-mat/0004497) and was half of it in CuCl (whose measured phonon we took from memory), and holes, edges of d or f bands and compounds of Pb, Bi or Po weren't tested."}, "notes": ["Spin–orbit coupling is left out. Where an edge is made of the levels of Se, other than s levels, it can change that carrier's mass severalfold, and the other values change with the mass.", "Masses are in electron masses, at the polar phonons' energy from each band edge, and α is the Fröhlich coupling. The model leaves out short-range forces, which can trap a carrier whatever its α.", "Here k is in the reciprocal vectors of the cell that is given.", "The remaining notes are on the crystal's structure and ground state.", "The gap in r²SCAN+rVV10 is typically 20 to 30% too narrow, by our tests."], "structure": {"cell": {"a": 6.966, "b": 7.119, "c": 8.424, "beta": 107.99}, "sites": [["Sr", "2a", 0.2237, 0, 0.0549], ["Sr", "2a", 0.2555, 0.0113, 0.5646], ["Ge", "2a", 0.2275, 0.4688, 0.8034], ["Se", "2a", 0.0204, 0.7307, 0.2648], ["Se", "2a", 0.0243, 0.739, 0.7488], ["Se", "2a", 0.4112, 0.4251, 0.0855], ["Se", "2a", 0.4198, 0.4398, 0.6189]], "relaxed_in": "r²SCAN+rVV10", "starting_structure": "a calculated one from the Open Quantum Materials Database"}, "values": {"electron_frohlich_coupling": null, "electron_polaron_binding_meV": null, "electron_polaron_mass_m_e": null, "hole_frohlich_coupling": 2.49, "hole_polaron_binding_meV": 54, "hole_polaron_mass_m_e": 1.5, "mean_longitudinal_polar_phonon_meV": 20}, "ground_state": {"method": "r²SCAN+rVV10", "program": "dft", "energy_above_hull_meV_per_atom": 7, "magnetic_order": "none"}, "notes_on_the_results": {"notes": ["ε∞ is 5.40 and ε₀ is 11.3, and 1/ε∞ − 1/ε₀, as a mean over directions, is 0.0962. The longitudinal polar modes that screen most lie between 10 and 38 meV. One mean stands for them only roughly.", "Electrons, at the zone-boundary point k = (0.5, 0, 0): the conductivity mass is 0.82, and α uses ⟨√m⟩² = 0.94. Summed over the polar modes, α is 2.49, and with a mean phonon of 20 meV the length √(ħ/2mω) is 14.1 Å. The polaron is bound by 52.0 meV, and its mass is 1.5. With the band's anisotropy, the coupling adds to the polaron's mass, to first order, as α = 3.00 would in a round band. By direction and band, the masses run from about 0.48 to 4.4 or more, so one mass stands for them only roughly. None of these numbers for the electrons counts as a value, since in r²SCAN+rVV10 another valley at Γ, or a flat stretch of the band, lies within 0.05 eV of their edge, and the model leaves that out.", "Holes, at Γ: the conductivity mass is 0.68, and α uses ⟨√m⟩² = 1.0. Summed over the polar modes, α is 2.49, and with a mean phonon of 21 meV the length √(ħ/2mω) is 13.4 Å. The polaron is bound by 53.9 meV, and its mass is 1.5. With the band's anisotropy, the coupling adds to the polaron's mass, to first order, as α = 3.99 would in a round band. By direction and band, the masses run from about 0.22 to 3.9 or more, so one mass stands for them only roughly. The band is no ellipsoid, and by a rough estimate its warping could change the polaron's mass by a tenth to a fifth.", "Each band within 0.12 eV of an edge is calculated out to 0.4 Å⁻¹ from it, and interpolated smoothly between the calculated directions. The conductivity mass is from the carriers' mean squared speed in those bands, by Boltzmann's weights. Their kT is set to two fifths of the phonons' energy, so that a parabolic band's current would be carried at that energy.", "For the coupling and the range of masses, a band is taken as a parabola in each direction, which understates α and the polaron's mass where it flattens further out. Where it doesn't reach the phonons' energy, the parabola is fitted where it comes nearest to that, and is rough. In the coupling, a split-off band counts by its Boltzmann factor at 300 K, or is left out if it's over 0.04 eV away and flat in some direction. A polaron's mass is the conductivity mass times the factor that Feynman's whole solution gives for the ellipsoid that best fits its band.", "The remaining notes are on the crystal's structure and ground state.", "The crystal lies 7 meV per atom above another structure of this formula, a measured one (COD 1536638) in space group Ama2."]}, "run_times": {"this_property": ["r²SCAN+rVV10 finite-difference Γ-point phonons with their ground state (14 atoms, 40 k-points): 5.2 min on 16 vCPUs (Intel Xeon).", "r²SCAN DFPT permittivity and Born charges with their ground state (14 atoms, 40 k-points, further k-points of its own for the field's response): 54 s on 16 vCPUs (AMD EPYC).", "r²SCAN+rVV10 single point with band energies, 2 runs (14 atoms, 24 k-points, bands at 105 k-points): 32 s to 2.3 min each on 16 vCPUs (Intel Xeon).", "r²SCAN+rVV10 single point with band energies, 2 runs (14 atoms, 24 k-points, bands at 5 k-points): 23 to 25 s each on 4 vCPUs (Intel Xeon).", "Together these used 2.4 vCPU-hours."]}}